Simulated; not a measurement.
{"formula": "LiTl2AlF6", "space_group": "Fm-3m", "property": "effective masses", "method": {"name": "r²SCAN without spin–orbit coupling or phonons, as the bare bands' conductivity masses, averaged over each edge's carriers at 300 K", "program": "The DFT code and BoltzTraP2 26.3.1", "known_error": "Without spin–orbit coupling, masses in compounds of Tl, Pb, Bi, Po or At can be far off, and in our tests on two lead chalcogenides were about four times the measured ones or more."}, "notes": ["The distance to the next band is the least at one k-point, among the states within 0.1 eV of the edge.", "Spin–orbit coupling on its heavy atoms can change the masses markedly.", "The remaining notes are on the crystal's structure and ground state.", "Without spin–orbit coupling, the gap in r²SCAN of a halide of Tl or Pb is typically about 10% too narrow.", "With spin–orbit coupling a gap in r²SCAN is usually too narrow, so it needn't be nearer the real one than the gap without."], "caution": "The crystal's structure or ground state is in some doubt; see the notes after the results.", "structure": {"cell": {"a": 8.141}, "sites": [["Li", "4a", 0, 0, 0], ["Tl", "8c", 0.25, 0.25, 0.25], ["Al", "4b", 0.5, 0.5, 0.5], ["F", "24e", 0.2745, 0, 0]], "relaxed_in": "r²SCAN", "starting_structure": "a calculated one from the Alexandria database"}, "values": {"electron_mass_mₑ": 0.47, "electron_density_of_states_mass_mₑ": 1.1, "effective_density_of_conduction_states_at_300_K_per_cm3": 3e+19, "conduction_bottom_at": "X", "distance_to_the_next_conduction_band_eV": 1.15, "hole_mass_mₑ": 1.7, "hole_density_of_states_mass_mₑ": 9.5, "effective_density_of_valence_states_at_300_K_per_cm3": 7.4e+20, "valence_top_at": "X", "distance_to_the_next_valence_band_eV": 0.0}, "ground_state": {"method": "r²SCAN", "program": "dft", "energy_above_hull_meV_per_atom": 21, "magnetic_order": "none"}, "notes_on_the_results": {"notes": ["The remaining notes are on the crystal's structure and ground state.", "The crystal lies 21 meV per atom above another structure of this formula, one from our own calculations in space group R-3m."]}, "run_times": {"this_property": ["r²SCAN single point with band energies, 3 runs (10 atoms, 4×4×4 k-mesh): from 7 s (bands at 20 k-points) to 11 s (bands at 164 k-points) on 4 vCPUs (Intel Xeon), summing to 27 s.", "r²SCAN single point with band energies, 3 runs (10 atoms, 4×4×4 k-mesh): from 5 s (bands at 244 k-points) to 10 s (bands at 320 k-points) on 16 vCPUs (Intel Xeon), summing to 22 s.", "BoltzTraP2, band interpolation and Boltzmann transport (10 atoms, 3 bands, 489 irreducible k-points): 22 s on 4 vCPUs (Intel Xeon).", "Together these used 9.1 vCPU-minutes."]}}